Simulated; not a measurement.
{"formula": "Hf2Mo3Al4", "space_group": "Fmmm", "property": "relaxed structure and formation energy", "method": {"name": "r²SCAN", "program": "dft", "known_error": "On alloys and other crystals with few anions or none in our tests, it missed measured formation enthalpies by 0.05 eV per atom and volumes by 1.5% on average. Its competing phases and elements may have used any of our builds. Put on one zero, their energies agreed within 0.13 meV per atom in nine of ten, but about one magnetic run in fifty ended in another state."}, "notes": ["A learned potential took the relaxation's first steps, and DFT finished it. No distortion of lower symmetry was looked for, except any that an order of spins or orbitals brings, so the crystal may be unstable against one.", "The values with spin–orbit coupling rest on a further run, with no atom moved. All the others leave it out.", "The hull is built from a list of measured and predicted phases of these elements, in the same method. Most of those were relaxed by a learned potential and then loosely by DFT, which in a few left the potential's cell as it was.", "In our tests the cohesive energies of 22 transition metals missed by 0.4 eV per atom on average, and a compound carries its elements' errors in proportion.", "The states at the Fermi level are averaged over about 0.1 eV.", "A label such as Mo1 counts that element's sites, in the structure's order.", "The formation energy is relative to hcp Hf, bcc Mo and fcc Al.", "Our list of phases has no other structure of this formula, so none was compared."], "structure": {"cell": {"a": 5.187, "b": 9.185, "c": 13.098}, "sites": [["Hf", "8i", 0, 0, 0.3761], ["Mo", "4a", 0, 0, 0], ["Mo", "8e", 0.25, 0.25, 0], ["Al", "16m", 0, 0.159, 0.1748]], "relaxed_in": "r²SCAN", "before_relaxation": {"source": "a calculated one from the Alexandria database", "space_group": "Fmmm", "cell": {"a": 5.219, "b": 9.221, "c": 13.128}, "sites": [["Hf", "8i", 0, 0, 0.3765], ["Mo", "4a", 0, 0, 0], ["Mo", "8e", 0.25, 0.25, 0], ["Al", "16m", 0, 0.1586, 0.1749]]}}, "values": {"formation_energy_eV_per_atom": -0.289, "energy_above_hull_meV_per_atom": 109, "cohesive_energy_eV_per_atom": 5.18, "band_gap_eV": 0.0, "states_at_fermi_level_per_eV_per_atom": 0.55, "unenhanced_sommerfeld_coefficient_mJ_per_K2_per_mol_of_atoms": 1.3, "density_g_per_cm3": 8.01, "volume_Å3_per_atom": 17.33, "magnetic_order": "none", "formation_energy_with_spin_orbit_eV_per_atom": -0.289, "band_gap_with_spin_orbit_eV": 0.0, "states_at_fermi_level_with_spin_orbit_per_eV_per_atom": 0.54, "dimensions_of_bonding": 3, "is_polar": false, "nearest_neighbours_Å": {"Al–Al": 2.58, "Mo–Mo": 2.59, "Hf–Al": 3.01}, "neighbours": {"Hf": "8 Al (2 at 3.01, 4 at 3.05 and 2 at 3.20 Å), 6 Mo (2 at 3.06 and 4 at 3.10 Å) and 1 Hf at 3.25 Å", "Mo1": "4 Mo at 2.64 Å, 4 Al at 2.72 Å and 4 Hf at 3.06 Å [icosahedron]", "Mo2": "4 Mo (2 at 2.59 and 2 at 2.64 Å), 4 Al at 2.76 Å and 4 Hf at 3.10 Å [icosahedron]", "Al": "6 Al (1 at 2.58 and 5 at 2.92 to 3.26 Å), 3 Mo (1 at 2.72 and 2 at 2.76 Å) and 4 Hf (1 at 3.01, 2 at 3.05 and 1 at 3.20 Å)"}, "lowest_mixture_of_other_formulas": [{"formula": "Hf2MoAl3", "space_group": "R-3m", "share_of_atoms": 0.5, "formation_energy_eV_per_atom": -0.453, "structure_is_from": "Alexandria"}, {"formula": "Mo3Al", "space_group": "Pm-3n", "share_of_atoms": 0.333, "formation_energy_eV_per_atom": -0.257, "structure_is_from": "the Materials Project"}, {"formula": "HfAl2", "space_group": "P6_3/mmc", "share_of_atoms": 0.167, "formation_energy_eV_per_atom": -0.512, "structure_is_from": "the Materials Project"}], "energy_above_that_mixture_meV_per_atom": 109}, "notes_on_the_results": {"notes": ["No lower state came from starting with parallel or opposed spins."]}, "run_times": {"relaxation_and_ground_state": ["The learned potential PET-MAD, first guess at the structure, which DFT may not use (9 atoms): 14 s on 4 vCPUs (Intel Xeon).", "r²SCAN single point, 7 runs (9 atoms): from 10 s (75 k-points, spin-polarised) to 21 s (240 k-points, spin-polarised, light settings) on 4 vCPUs, summing to 1.9 min.", "r²SCAN single point, 4 runs (18 atoms, 120 k-points, spin-polarised, light settings): 7 to 19 s each on 16 vCPUs, summing to 44 s.", "r²SCAN relaxation, 2 runs (9 atoms): 6 s (240 k-points, 6 steps) and 15 s (675 k-points, 5 steps) on 16 vCPUs.", "r²SCAN single point with band energies (9 atoms, 324 k-points, bands at 258 k-points): 8 s on 16 vCPUs (AMD EPYC).", "r²SCAN single point with density of states (9 atoms, 6×6×6 k-mesh, 12×12×12 k-mesh for the density of states): 9 s on 16 vCPUs (Intel Xeon).", "r²SCAN+SOC single point with density of states (9 atoms, 6×6×6 k-mesh, 12×12×12 k-mesh for the density of states): 37 s on 16 vCPUs (Intel Xeon).", "Together these used 40 vCPU-minutes."]}}